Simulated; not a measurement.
{"formula": "Tl3CrNp2Te6", "space_group": "C2/m", "property": "magnetic ground state among collinear orders", "method": {"name": "r²SCAN+rVV10", "program": "dft", "known_error": "On compounds of Ce, Yb and the actinides in our tests, it told rightly whether a magnet has a net moment or is an antiferromagnet in 29 of 41, and gave moments to 30 of 43 that have no magnetic order."}, "notes": ["The moments are spins alone, and a site's is that within a sphere whose radius is about 0.4 of its atom's shortest bond.", "A label such as Te1 counts that element's sites, in the structure's order.", "The values with spin–orbit coupling rest on a further run, with no atom moved and the spins started along c. All the others leave it out. A small change in an actinide's spin doesn't show that the coupling matters little.", "The polarisation is averaged over about 0.1 eV.", "Moments that are too large can reverse the polarisation's sign, as they do in iron.", "A partly filled 5f shell has several states in r²SCAN, and a calculation can end in one that is up to 0.1 eV per atom above the lowest, with another gap and another ranking of the magnetic orders. In our tests, r²SCAN's volumes for metals with moments on uranium, plutonium or americium ran from 6% too small to 15% too large.", "The moments on neptunium are the spins alone, without the orbital moment, which opposes the spin and is usually as large or larger. The real moments on neptunium, and their order, may be quite different, and in many such metals they vanish.", "In our tests, without rVV10, r²SCAN made most magnetic metals' net moments too large, a few by over half. A weak moment can be several times too large, and even a large one may not be real."], "caution": "Some of these results are doubtful; see the notes after them.", "structure": {"cell": {"a": 7.565, "b": 13.195, "c": 8.398, "beta": 107.77}, "sites": [["Tl", "2a", 0, 0, 0], ["Tl", "4g", 0, 0.3191, 0], ["Cr", "2d", 0, 0.5, 0.5], ["Np", "4h", 0, 0.1626, 0.5], ["Te", "4i", 0.2671, 0, 0.7207], ["Te", "8j", 0.2184, 0.347, 0.7054]], "relaxed_in": "r²SCAN+rVV10", "starting_structure": "a calculated one from the Alexandria database"}, "values": {"magnetic_order": "ferromagnetic", "kind_of_order_is_decided_in_this_method": false, "net_moment_μB_per_formula_unit": 11.0, "magnetisation_T": 0.32, "site_moments_μB": {"Cr": 3.39, "Np": 3.8, "Te1": -0.1, "Te2": -0.08}, "spin_polarisation_at_fermi_level_percent": 96, "with_spin_orbit": {"sizes_of_spin_moments_μB": {"Cr": 3.44, "Np": 3.63}, "net_spin_moment_μB_per_formula_unit": 10.78}, "without_it_on_the_same_k_points": {"sizes_of_spin_moments_μB": {"Cr": 3.38, "Np": 3.8}, "net_spin_moment_μB_per_formula_unit": 11.0}, "list_of_orders_from_another_structure_or_filling": [{"order": "spins opposed in all of the Np–Np pairs at 4.29 Å, half at 4.43 Å, none of the Cr–Np pairs at 4.46 Å and half at 8.37 Å", "energy_meV_per_magnetic_atom": -103}, {"order": "spins opposed in all of the Np–Np pairs at 4.29 Å, half at 4.43 Å, all of the Cr–Np pairs at 4.46 Å and half at 8.37 Å", "energy_meV_per_magnetic_atom": -100}, {"order": "spins opposed in none of the Np–Np pairs at 4.29 Å, none at 4.43 Å, none of the Cr–Np pairs at 4.46 Å and all at 8.37 Å", "energy_meV_per_magnetic_atom": -53}, {"order": "parallel spins", "energy_meV_per_magnetic_atom": 0}, {"order": "Cr opposed to Np (spins opposed in none of the Np–Np pairs at 4.29 Å, none at 4.43 Å, all of the Cr–Np pairs at 4.46 Å and all at 8.37 Å)", "energy_meV_per_magnetic_atom": 33}]}, "ground_state": {"method": "r²SCAN+rVV10", "program": "dft", "energy_above_hull_meV_per_atom": 48}, "notes_on_the_results": {"notes": ["By their coarse meshes of k-points, the list's energies can be several meV off.", "The magnetic order is undecided, since an order that lay near or below parallel spins in rougher runs has no final run on this structure. The values are for the lowest that has one.", "This is the lowest state found from 11 collinear starts. The list's distances and energies, per Cr or Np atom, are from rougher runs with fewer k-points, on the structure to which parallel spins first relaxed. With the two compared states relaxed and with the full k-points, the best other state lies 13.8 meV per Cr or Np atom higher. The list leaves out further states, from −32 up.", "Parallel spins gain 116 meV per Cr or Np atom by a distortion that changes the crystal's symmetry, to which an opposed order led. Much of that gain may come from another filling of the f orbitals, and not from the atoms' moves.", "A distortion to a lower symmetry strains the crystal by up to 0.7% and shifts atoms by up to 0.02 Å, which is averaged out in the structure that is given.", "Another order, which lay 53 meV per Cr or Np atom below parallel spins in the rougher runs, has no final run on this state's structure. So their lead may be smaller.", "The list is from before parallel spins gained 116 meV per Cr or Np atom, so its differences hold much of that gain, and aren't couplings of the spins.", "The minority spin has a gap of 1.14 eV, with the Fermi level within 0.05 eV of its lower edge. DFT can miss strong correlation in the 5f bands of neptunium, so the real states at the Fermi level may be quite different.", "The ground state's bands, in r²SCAN+rVV10, touch or overlap only slightly, and that functional can close a real gap.", "Spin–orbit coupling takes the ground state's density of states at the Fermi level from 0.09 to 0.16 per eV per atom."]}}